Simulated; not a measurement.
{"formula": "Cs3Cr2Cl7", "space_group": "I4/mmm", "property": "relaxed structure and formation energy", "method": {"name": "r²SCAN+U+rVV10 (U = 1 eV on Cr)", "program": "dft", "known_error": "On oxides and halides with a U in our tests, it missed measured formation enthalpies by 0.03 eV per atom and volumes by 2% on average. Its competing phases and elements may have used any of our builds. Put on one zero, their energies agreed within 0.13 meV per atom in nine of ten, but about one magnetic run in fifty ended in another state."}, "notes": ["A learned potential took the relaxation's first steps, and DFT finished it. No distortion of lower symmetry was looked for, except any that an order of spins or orbitals brings, so the crystal may be unstable against one.", "The hull is built from a list of measured and predicted phases of these elements, in the same method. Most of those were relaxed by a learned potential and then loosely by DFT, which in a few left the potential's cell as it was.", "The energies of the metals with a U, and of O₂, F₂ and Cl₂, each have a shift that is fitted to measured formation enthalpies.", "The states at the Fermi level are averaged over about 0.1 eV.", "A label such as Cs1 counts that element's sites, in the structure's order.", "The formation energy is relative to bcc Cs, Cr's fitted energy and Cl₂'s fitted energy.", "Our list of phases has no other structure of this formula, so none was compared.", "r²SCAN+U+rVV10 can choose the wrong magnetic order, or give one to a crystal that really has none."], "caution": "Some of these results are doubtful; see the notes after them.", "structure": {"cell": {"a": 5.048, "c": 26.579}, "sites": [["Cs", "2a", 0, 0, 0], ["Cs", "4e", 0, 0, 0.183], ["Cr", "4e", 0, 0, 0.4061], ["Cl", "2b", 0, 0, 0.5], ["Cl", "4e", 0, 0, 0.3134], ["Cl", "8g", 0, 0.5, 0.0931]], "relaxed_in": "r²SCAN+U+rVV10 (U = 1 eV on Cr)", "before_relaxation": {"source": "a calculated one from the Alexandria database", "space_group": "I4/mmm", "cell": {"a": 5.122, "c": 27.055}, "sites": [["Cs", "2a", 0, 0, 0], ["Cs", "4e", 0, 0, 0.1824], ["Cr", "4e", 0, 0, 0.4067], ["Cl", "2b", 0, 0, 0.5], ["Cl", "4e", 0, 0, 0.3154], ["Cl", "8g", 0, 0.5, 0.0929]]}}, "values": {"formation_energy_eV_per_atom": -1.868, "energy_above_hull_meV_per_atom": 20, "band_gap_eV": 0.0, "states_at_fermi_level_per_eV_per_atom": 0.21, "unenhanced_sommerfeld_coefficient_mJ_per_K2_per_mol_of_atoms": 0.5, "density_g_per_cm3": 3.68, "volume_Å3_per_atom": 28.22, "magnetic_order": "ferromagnetic", "kind_of_order_is_decided_in_this_method": false, "net_moment_μB_per_formula_unit": 8.0, "dimensions_of_bonding": 3, "is_polar": false, "nearest_neighbours_Å": {"Cr–Cl": 2.46, "Cs–Cl": 3.47}, "neighbours": {"Cs1": "12 Cl (8 at 3.53 and 4 at 3.57 Å) [CsCl₁₂ cuboctahedron]", "Cs2": "9 Cl (1 at 3.47, 4 at 3.48 and 4 at 3.57 Å)", "Cr": "6 Cl (1 at 2.46, 1 at 2.50 and 4 at 2.52 Å) [CrCl₆ octahedron]", "Cl1": "2 Cr at 2.50 Å (180° apart) and 4 Cs at 3.57 Å", "Cl2": "1 Cr at 2.46 Å and 5 Cs (1 at 3.47 and 4 at 3.57 Å)", "Cl3": "2 Cr at 2.52 Å (179° apart) and 4 Cs (2 at 3.48 and 2 at 3.53 Å)"}, "lowest_mixture_of_other_formulas": [{"formula": "Cs2CrCl4", "space_group": "Cmce", "share_of_atoms": 0.583, "formation_energy_eV_per_atom": -1.952, "structure_is_by_analogy": true}, {"formula": "CsCrCl3", "space_group": "C2/c", "share_of_atoms": 0.417, "formation_energy_eV_per_atom": -1.8, "structure_is_from": "the Materials Project"}], "energy_above_that_mixture_meV_per_atom": 20}, "notes_on_the_results": {"notes": ["Through its 6 Cl, Cr shares corners with 5 Cr (Cr–Cl–Cr 179 to 180°). That count leaves out Cs.", "The relaxed crystal is itself among the listed phases, one from Alexandria.", "The magnetic order is undecided, since the lowest states are too close to rank with confidence.", "The Cr ions lie on a symmetry axis and, by a rough count from the net moment, may have their d level partly filled, and no run started from a Jahn–Teller distortion that alternates from ion to ion. So r²SCAN+U+rVV10 could have missed a gap that needs such a distortion, or an order of the orbitals or charges.", "Occupations of the d shells' natural orbitals, out of 1 for each spin, with U = 1 eV on Cr: Cr, majority 0.99 × 3, 0.72, 0.56 and minority 0.12, 0.11, 0.04 × 3.", "The electrons with a U may settle in several states, and this is the lowest that a search found in this cell.", "Its electrons could fill whole bands, but these overlap the next by at least 1.67 eV.", "The crystal comes out as a metal with its U, which suits insulators: a U favours moments, and an order of charges or orbitals that would open a gap can be missed."]}, "run_times": {"relaxation_and_ground_state": ["The learned potential PET-OMat, first guess at the structure, which DFT may not use (12 atoms): 7 s on 4 vCPUs (Intel Xeon).", "r²SCAN+U+rVV10 single point, 6 runs (12 atoms, spin-polarised): from 12 s (25 k-points, light settings) to 31 s (100 k-points, light settings) on 4 vCPUs (Intel Xeon), summing to 2.0 min.", "r²SCAN+U+rVV10 single point, 13 runs (spin-polarised): from 9 s (24 atoms, 64 k-points, light settings) to 89 s (48 atoms, 128 k-points, light settings) on 16 vCPUs, summing to 4.4 min.", "r²SCAN+U+rVV10 search for the lowest filling of the orbitals, 2 runs (12 atoms, 9 k-points, spin-polarised, light settings): 18 s to 2.1 min each on 4 vCPUs (Intel Xeon).", "r²SCAN+U+rVV10 relaxation, 2 runs (spin-polarised): 17 s (12 atoms, 128 k-points, 5 steps) and 41 s (24 atoms, 36 k-points, 6 steps) on 16 vCPUs.", "r²SCAN+U+rVV10 single point with band energies, 3 runs (12 atoms, 256 k-points, spin-polarised): from 8 s (bands at 10 k-points) to 48 s (bands at 91 k-points) on 16 vCPUs, summing to 65 s.", "Together these used 2.0 vCPU-hours."]}}